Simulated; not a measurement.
{"formula": "Li2RuO3", "space_group": "C2/m", "property": "magnetic ground state among collinear orders", "method": {"name": "r²SCAN", "program": "dft", "known_error": "On oxides and halides that come out as metals without a U in our tests, it told rightly whether a magnet has a net moment or is an antiferromagnet in 25 of 44, and gave moments to 32 of 38 that have no magnetic order. Its competing phases and elements may have used one too. Put on one zero, their energies agreed within 0.13 meV per atom in nine of ten, but about one magnetic run in fifty ended in another state."}, "notes": ["The moments are spins alone, and a site's is that within a sphere whose radius is about 0.4 of its atom's shortest bond. That holds only a third to three quarters of a 4d or 5d ion's spin.", "A label such as O1 counts that element's sites, in the structure's order.", "Without a U, r²SCAN can turn an insulating oxide or halide with moments into a metal.", "r²SCAN can give a metal moments that are too large, or that the real one lacks, and can choose the wrong order."], "caution": "Some of these results are doubtful; see the notes after them.", "values": {"magnetic_order": "antiferromagnetic", "kind_of_order_is_decided_in_this_method": false, "net_moment_μB_per_formula_unit": 0.0, "site_moments_μB": {"Ru": [0.58, -0.58], "O1": [0.08, -0.08], "O2": [0.07, -0.07]}, "list_of_orders": [{"order": "the ground state's order (spins opposed in none of the Ru–Ru pairs at 2.47 Å, none at 3.08 Å, none at 5.16 Å, all at 5.19 Å and all at 5.22 Å)", "energy_meV_per_magnetic_atom": -0.7}, {"order": "parallel spins", "energy_meV_per_magnetic_atom": 0}, {"order": "spins opposed in none of the Ru–Ru pairs at 2.47 Å, half at 3.08 Å, all at 5.16 Å, half at 5.19 Å and all at 5.22 Å", "energy_meV_per_magnetic_atom": 2.6}, {"order": "spins opposed in none of the Ru–Ru pairs at 2.47 Å, half at 3.08 Å, all at 5.16 Å, all at 5.19 Å and half at 5.22 Å", "energy_meV_per_magnetic_atom": 2.6}, {"order": "spins opposed in all of the Ru–Ru pairs at 2.47 Å, half at 3.08 Å, all at 5.16 Å, all at 5.19 Å and half at 5.22 Å", "energy_meV_per_magnetic_atom": 113}]}, "structure": {"cell": {"a": 5.156, "b": 8.304, "c": 5.193, "beta": 110.02}, "sites": [["Li", "2a", 0, 0, 0], ["Li", "2d", 0, 0.5, 0.5], ["Li", "4g", 0, 0.3327, 0], ["Ru", "4h", 0, 0.1486, 0.5], ["O", "4i", 0.2526, 0, 0.7653], ["O", "8j", 0.2544, 0.1739, 0.2782]], "relaxed_in": "r²SCAN", "starting_structure": "a calculated one from the Materials Project"}, "ground_state": {"method": "r²SCAN", "program": "dft", "energy_above_hull_meV_per_atom": 0}, "notes_on_the_results": {"notes": ["By their coarse meshes of k-points, the list's energies can be several meV off.", "The magnetic order is undecided, since the lowest states are too close to rank with confidence. One of them has a net moment of 1.0 μB per formula unit, and the values are for another. Spins are parallel out to 5.16 Å, and opposed in all of the Ru–Ru pairs at 5.19 Å and in all at 5.22 Å. The spins form alternating (001) layers, 4.9 Å apart.", "This is the lowest state found from 16 collinear starts. The list's distances and energies, per Ru, are from rougher runs with fewer k-points, on the structure relaxed from parallel spins. With the full k-points, and relaxed only where that promised a gain, this state lies 0.5 meV per Ru below parallel spins. Relaxing this order promised next to no gain, so its structure is the one to which the parallel start relaxed. The list leaves out further states, from +2.6 up.", "The ground state leaves out spin–orbit coupling, which is strong on Ru, and can change or remove the moments, and with them the order and any gap."]}}